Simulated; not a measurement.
{"formula": "Ta2Ni9Sn", "space_group": "P4/mmm", "property": "magnetic ground state among collinear orders", "method": {"name": "r²SCAN", "program": "dft", "known_error": "On metals of V to Ni other than oxides and halides in our tests, it told rightly whether a magnet has a net moment or is an antiferromagnet in 82 of 96, made strong magnets' net moments 14% too large on average, and gave moments to 13 of 22 that have no magnetic order. Its competing phases and elements may have used any of our builds. Put on one zero, their energies agreed within 0.13 meV per atom in nine of ten, but about one magnetic run in fifty ended in another state."}, "notes": ["The moments are spins alone, and a site's is that within a sphere whose radius is about 0.4 of its atom's shortest bond.", "A label such as Ni1 counts that element's sites, in the structure's order.", "The values with spin–orbit coupling rest on a further run, with no atom moved and the spins started along c. All the others leave it out.", "The polarisation is averaged over about 0.1 eV.", "Moments that are too large can reverse the polarisation's sign, as they do in iron.", "In our tests r²SCAN made most magnetic metals' net moments too large, a few by over half. A weak moment can be several times too large, and even a large one may not be real."], "caution": "Some of these results are doubtful; see the notes after them.", "values": {"magnetic_order": "ferromagnetic", "kind_of_order_is_decided_in_this_method": false, "net_moment_μB_per_formula_unit": 0.95, "magnetisation_T": 0.076, "site_moments_μB": {"Ni1": 0.42, "Ni2": -0.03, "Ni4": 0.12}, "spin_polarisation_at_fermi_level_percent": 7, "with_spin_orbit": {"sizes_of_spin_moments_μB": {"Ni": {"from": 0.02, "to": 0.43}}, "net_spin_moment_μB_per_formula_unit": 0.97}, "without_it_on_the_same_k_points": {"sizes_of_spin_moments_μB": {"Ni": {"from": 0.02, "to": 0.45}}, "net_spin_moment_μB_per_formula_unit": 1.02}, "list_of_orders": [{"order": "spins opposed in all of the Ni1–Ni1 pairs at 11.00 Å", "energy_meV_per_magnetic_atom": -1.0}, {"order": "parallel spins", "energy_meV_per_magnetic_atom": 0}, {"order": "no moments", "energy_meV_per_magnetic_atom": 22}]}, "structure": {"cell": {"a": 3.656, "c": 10.998}, "sites": [["Ta", "2g", 0, 0, 0.3317], ["Ni", "1c", 0.5, 0.5, 0], ["Ni", "2e", 0, 0.5, 0.5], ["Ni", "2h", 0.5, 0.5, 0.3392], ["Ni", "4i", 0, 0.5, 0.176], ["Sn", "1a", 0, 0, 0]], "relaxed_in": "r²SCAN", "starting_structure": "a calculated one from the Alexandria database"}, "ground_state": {"method": "r²SCAN", "program": "dft", "energy_above_hull_meV_per_atom": 43}, "notes_on_the_results": {"notes": ["By their coarse meshes of k-points, the list's energies can be several meV off.", "The magnetic order is undecided, since the lowest states are too close to rank with confidence. One of them has opposed spins and no net moment, and the values are for another. DFT often gives a metal weak moments that the real one lacks, so this one's may not be real.", "No state is clearly lower than this one, of those found from eight collinear starts. The list's distances and energies, per magnetic atom, are from rougher runs with fewer k-points, on the structure relaxed from parallel spins. With the full k-points, and relaxed only where that promised a gain, the best other state lies 0.2 meV per magnetic atom lower. That is so slight that parallel spins are shown by convention. The atoms that count as magnetic here are 1/9 of the Ni."]}}